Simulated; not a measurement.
{"material": "amorphous Hf₅₉Sr₂₄Si₁₀Zr₇ oxide", "family": "amorphous high-κ oxides", "design": {"base": "Hf", "second": "Si", "second_percent": 10, "third": "Sr", "third_percent": 24, "fourth": "Zr", "fourth_percent": 7, "nitrogen": 0}, "nominal_atomic_percent": {"Hf": 21.38, "O": 63.77, "Si": 3.62, "Sr": 8.7, "Zr": 2.54}, "method": "One cell of this glass, which learned potentials quenched from the melt and DFT then relaxed. One cell's values scatter about the glass's. Springs kept the hot anions from pairing. So fast a quench leaves more disorder than a real glass has, and the composition may really crystallise or unmix. VASP then calculated the cells in r²SCAN+rVV10 at one k-point, without spin. A cell counts as relaxed if no force is over 0.15 eV/Å. A learned potential proposes how the ions follow a strain or a field, and directions in which it slides are pinned. That can leave one cell's modulus a fifth too high. The moduli are Voigt's averages, an upper bound. Neighbours are counted within 1.32 times the cation's usual distance to its three nearest anions, and their means are over the cations. The mean bond length averages each kind of bond's median. The formation energy is from the elements' crystals and molecules, whose runs had their own cutoff and k-meshes, with no correction. The electrons' responses are plain r²SCAN's. The spectrum is of independent electrons on a finer mesh, with the empty bands raised by HSE06's shift. Tauc's line is fitted where α is 30,000 to 200,000 per cm, and no gap is given where it ends well below the cells' lowest transitions. The index is at 633 nm, from ε∞ in a finite field, with that spectrum's dispersion.", "check_against_measurements": {"summary": "Against measurements on dense films and bulk glasses of oxides and oxynitrides, this method's mean error, and its root-mean-square error in a change, were: density 1% low and 5% (45 cases); Young's modulus 18% low and 21% (29 cases); index 1% high and 3% (34 cases); dielectric constant κ 3% low and 37% (76 cases); Tauc gap 13% low and 23% (31 cases, and 1 with no value). Over amorphous materials of all sorts, they were 1% high and 2% for 50 bond lengths, and 1% high and 13% for 53 coordination numbers. No formation energy or thermal conductivity was compared.", "properties": {"density": {"bar": "met", "least_change_taken_as_resolved": "12%"}, "Young's modulus": {"bar": "missed, with an error in a change of 21% (23% among films), against a bar of 11% and 64% for predicting no change", "least_change_taken_as_resolved": "26%"}, "refractive index": {"bar": "missed, with an error in a change of 4.1% among films, against a bar of 3.5% and 19% for predicting no change", "least_change_taken_as_resolved": "7%"}, "dielectric constant κ": {"bar": "missed, with an error in a change of 37% (45% among films), against a bar of 15% and 90% for predicting no change", "least_change_taken_as_resolved": "57%"}, "Tauc gap": {"bar": "missed, with an error in a change of 23%, against a bar of 9% and 39% for predicting no change", "least_change_taken_as_resolved": "26%"}, "mean bond length": {"bar": "missed, with an error in a change of 2.7% among films, against a bar of 2% and 22% for predicting no change", "least_change_taken_as_resolved": "4%"}, "mean coordination number": {"bar": "missed, with an error in a change of 13% (15% among films), against a bar of 10% and 69% for predicting no change", "least_change_taken_as_resolved": "17%"}}}, "atoms_in_the_cell": {"Hf": 21, "O": 63, "Si": 3, "Sr": 9, "Zr": 3}, "density_g_per_cm3": 7.087, "youngs_modulus_gpa": 101.723, "mean_coordination": 6.083, "mean_bond_length_angstrom": 2.211, "formation_energy_ev_per_atom": -3.58, "static_dielectric_constant": 15.618, "refractive_index": 1.937, "tauc_gap_ev": 5.614, "bulk_modulus_gpa": 90.778, "shear_modulus_gpa": 38.73, "electronic_dielectric_constant": 3.652, "hse06_gap_between_levels_at_gamma_ev": 5.4, "failures": [], "structure_from_the_learned_potential": {"cubic_cell_side_angstrom": 11.152, "positions_angstrom": {"Hf": [[3.934, 1.371, 7.788], [1.0, 3.142, 6.255], [7.819, 8.656, 0.043], [9.671, 4.295, 7.48], [5.997, 9.252, 2.917], [4.401, 6.717, 4.355], [10.669, 10.542, 0.363], [9.238, 2.297, 4.104], [9.215, 9.978, 3.146], [7.804, 9.125, 5.869], [6.919, 3.883, 5.754], [4.375, 9.533, 5.74], [11.073, 10.86, 5.892], [6.085, 3.748, 2.654], [4.053, 4.339, 6.987], [8.725, 2.032, 0.617], [8.035, 5.425, 10.977], [5.538, 9.427, 8.725], [1.868, 9.826, 8.913], [3.523, 7.148, 8.127], [5.969, 0.875, 5.065]], "O": [[2.318, 0.638, 8.658], [10.899, 5.906, 2.295], [8.349, 7.844, 7.277], [0.242, 5.087, 6.886], [3.631, 5.305, 8.775], [2.84, 3.735, 5.067], [1.179, 1.274, 5.556], [5.59, 7.674, 7.616], [0.878, 9.386, 10.558], [3.2, 8.303, 4.83], [6.833, 5.238, 1.444], [3.546, 9.347, 7.61], [9.125, 5.544, 8.946], [4.706, 7.685, 2.509], [4.028, 0.423, 5.989], [4.024, 4.05, 2.445], [9.94, 2.561, 2.237], [6.198, 10.183, 6.706], [5.094, 2.804, 8.872], [5.712, 9.548, 0.938], [7.052, 9.987, 9.806], [6.699, 4.625, 9.647], [2.681, 5.92, 3.589], [1.167, 0.643, 0.624], [5.422, 2.081, 3.694], [3.602, 1.186, 1.305], [5.057, 0.189, 8.845], [7.082, 7.183, 9.992], [3.296, 10.355, 10.711], [2.503, 7.08, 0.7], [10.724, 9.357, 2.015], [9.03, 8.377, 4.464], [3.609, 6.18, 6.282], [7.689, 1.889, 5.392], [9.12, 10.471, 6.458], [0.461, 9.26, 5.044], [4.313, 8.116, 9.853], [7.721, 3.117, 7.725], [0.302, 10.14, 7.755], [5.925, 8.203, 4.827], [5.932, 5.059, 7.137], [9.452, 9.388, 10.415], [4.798, 10.55, 3.94], [5.245, 2.646, 6.311], [1.512, 3.493, 2.911], [7.814, 8.685, 2.156], [1.643, 7.701, 8.496], [8.857, 0.078, 1.461], [9.393, 3.977, 0.238], [8.342, 5.264, 6.287], [9.007, 6.977, 0.542], [10.325, 3.344, 5.26], [1.172, 4.351, 0.004], [10.806, 2.608, 7.76], [2.585, 3.038, 7.607], [10.005, 0.416, 4.16], [2.661, 9.889, 1.921], [7.433, 2.033, 10.023], [10.048, 1.116, 10.494], [6.925, 2.381, 1.449], [7.323, 10.525, 4.116], [5.643, 5.044, 4.444], [7.838, 3.877, 3.804]], "Si": [[6.701, 3.118, 9.025], [2.776, 4.316, 3.5], [2.634, 0.002, 0.843]], "Sr": [[5.579, 0.735, 0.024], [10.915, 7.616, 6.832], [8.606, 6.37, 3.087], [2.967, 1.232, 3.681], [8.745, 0.264, 8.645], [0.225, 7.065, 10.803], [1.352, 8.011, 3.118], [0.954, 2.302, 9.77], [3.527, 4.953, 0.057]], "Zr": [[3.769, 8.547, 0.674], [7.219, 6.369, 8.055], [0.055, 4.155, 1.607]]}}, "structure_relaxed_by_dft": {"cubic_cell_side_angstrom": 11.142, "positions_angstrom": {"Hf": [[3.921, 1.383, 7.782], [1.003, 3.152, 6.239], [7.802, 8.651, 0.054], [9.664, 4.286, 7.463], [5.991, 9.243, 2.914], [4.4, 6.715, 4.339], [10.665, 10.533, 0.377], [9.217, 2.296, 4.103], [9.206, 9.97, 3.149], [7.787, 9.1, 5.857], [6.906, 3.878, 5.749], [4.366, 9.524, 5.739], [11.059, 10.869, 5.892], [6.079, 3.737, 2.647], [4.041, 4.342, 6.96], [8.724, 2.032, 0.618], [8.027, 5.428, 10.961], [5.525, 9.422, 8.715], [1.864, 9.821, 8.91], [3.513, 7.141, 8.116], [5.963, 0.867, 5.079]], "O": [[2.317, 0.646, 8.674], [10.895, 5.899, 2.315], [8.34, 7.845, 7.286], [0.248, 5.088, 6.871], [3.611, 5.298, 8.757], [2.842, 3.744, 5.07], [1.183, 1.286, 5.536], [5.58, 7.673, 7.59], [0.874, 9.375, 10.557], [3.201, 8.304, 4.8], [6.812, 5.233, 1.434], [3.529, 9.328, 7.608], [9.125, 5.529, 8.947], [4.709, 7.669, 2.491], [4.012, 0.419, 5.991], [4.019, 4.038, 2.44], [9.934, 2.552, 2.24], [6.188, 10.173, 6.69], [5.088, 2.798, 8.868], [5.727, 9.526, 0.928], [7.041, 9.977, 9.801], [6.685, 4.625, 9.639], [2.679, 5.914, 3.584], [1.175, 0.637, 0.624], [5.432, 2.079, 3.699], [3.624, 1.185, 1.285], [5.055, 0.189, 8.818], [7.076, 7.173, 9.987], [3.296, 10.33, 10.68], [2.496, 7.069, 0.695], [10.733, 9.365, 2.035], [9.031, 8.351, 4.467], [3.616, 6.196, 6.272], [7.679, 1.891, 5.394], [9.105, 10.448, 6.438], [0.467, 9.269, 5.05], [4.318, 8.096, 9.842], [7.715, 3.126, 7.713], [0.283, 10.173, 7.771], [5.926, 8.186, 4.811], [5.919, 5.052, 7.133], [9.436, 9.393, 10.413], [4.803, 10.541, 3.945], [5.235, 2.636, 6.311], [1.508, 3.475, 2.92], [7.813, 8.676, 2.169], [1.628, 7.707, 8.488], [8.845, 0.081, 1.474], [9.384, 3.984, 0.255], [8.324, 5.268, 6.284], [8.998, 6.978, 0.548], [10.292, 3.343, 5.273], [1.176, 4.365, 0.012], [10.803, 2.604, 7.748], [2.57, 3.044, 7.597], [9.988, 0.42, 4.167], [2.682, 9.882, 1.913], [7.439, 2.031, 10.009], [10.051, 1.121, 10.495], [6.917, 2.364, 1.444], [7.32, 10.507, 4.117], [5.613, 5.023, 4.449], [7.82, 3.876, 3.796]], "Si": [[6.696, 3.115, 9.016], [2.771, 4.309, 3.495], [2.649, 0.0, 0.828]], "Sr": [[5.597, 0.722, 0.007], [10.89, 7.617, 6.818], [8.602, 6.361, 3.075], [2.966, 1.219, 3.668], [8.767, 0.217, 8.648], [0.226, 7.037, 10.757], [1.341, 7.994, 3.113], [0.957, 2.318, 9.76], [3.537, 4.953, 0.05]], "Zr": [[3.772, 8.528, 0.673], [7.202, 6.364, 8.044], [0.052, 4.147, 1.612]]}}, "run_times": ["melt and quench on the learned potential PET-MAD-S 1.6 (with VASP's single points, to correct its pressure), 6 runs (99 to 102 atoms): 9,502 to 14,158 s each on 4 vCPUs (AMD EPYC).", "r²SCAN+rVV10 relaxation in VASP, 6 runs (99 to 102 atoms): 483 to 1,127 s each on 16 vCPUs (AMD EPYC, Intel Xeon).", "r²SCAN response to a field in VASP, 4 runs (99 to 102 atoms): 1,187 to 2,772 s each on 16 vCPUs (AMD EPYC, Intel Xeon).", "r²SCAN+rVV10 force constants in VASP, 4 runs (99 to 102 atoms): 537 to 1,228 s each on 16 vCPUs (AMD EPYC, Intel Xeon).", "r²SCAN+rVV10 elastic constants in VASP, 6 runs (99 to 102 atoms): 1,056 to 2,121 s each on 16 vCPUs (AMD EPYC, Intel Xeon).", "HSE06 levels in VASP, 4 runs (99 to 102 atoms): 296 to 408 s each on 16 vCPUs (AMD EPYC, Intel Xeon).", "r²SCAN optical spectrum in VASP, 4 runs (99 to 102 atoms): 547 to 821 s each on 16 vCPUs (AMD EPYC, Intel Xeon)."]}